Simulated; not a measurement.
{"formula": "CaLaPt2Zn4", "space_group": "Amm2", "property": "electric field gradients and quadrupole couplings", "method": {"name": "r²SCAN", "program": "dft", "known_error": "These runs use's own PAW data, which differ from the ground state's."}, "notes": ["The gradients are for atoms at rest. Vzz is the tensor's principal value of largest size. A coupling is the size of eQVzz/h, for the isotope's tabulated quadrupole moment Q (Stone, IAEA, INDC(NDS)-0833, 2021). A site's number counts its element's sites in the structure's order.", "Spin–orbit coupling is left out, which can move the gradients at and beside Pt. In our tests it moved some heavy elements' by next to nothing, and Bi's in Bi₂Se₃ by over half."], "caution": "Some of these results are doubtful; see the notes after them.", "values": {"sites": {"Ca": {"Vzz_1e21_V_per_m2": 2.97, "asymmetry": 0.93, "isotope": "43Ca", "quadrupole_coupling_size_MHz": 2.93, "highest_NQR_line_MHz": 0.569}, "La": {"Vzz_1e21_V_per_m2": 6.98, "asymmetry": 0.04, "isotope": "139La", "quadrupole_coupling_size_MHz": 34.8, "highest_NQR_line_MHz": 7.45}, "Pt1": {"Vzz_1e21_V_per_m2": 21.0, "asymmetry": 0.65, "Vzz_axis": "along c (towards a neighbouring Ca)"}, "Pt2": {"Vzz_1e21_V_per_m2": 33.8, "asymmetry": 0.24, "Vzz_axis": "along c (towards a neighbouring La)"}, "Zn1": {"Vzz_1e21_V_per_m2": 2.87, "asymmetry": 0.33, "isotope": "67Zn", "quadrupole_coupling_size_MHz": 8.48, "highest_NQR_line_MHz": 2.49}, "Zn2": {"Vzz_1e21_V_per_m2": -2.68, "asymmetry": 0.32, "isotope": "67Zn", "quadrupole_coupling_size_MHz": 7.91, "highest_NQR_line_MHz": 2.33}}}, "structure": {"cell": {"a": 7.393, "b": 4.213, "c": 10.034}, "sites": [["Ca", "2a", 0, 0, 0], ["La", "2b", 0.5, 0, 0.1394], ["Pt", "2a", 0, 0, 0.2847], ["Pt", "2b", 0.5, 0, 0.8549], ["Zn", "4c", 0.1868, 0, 0.717], ["Zn", "4c", 0.2993, 0, 0.4238]], "relaxed_in": "r²SCAN", "starting_structure": "a calculated one from the Open Quantum Materials Database"}, "ground_state": {"method": "r²SCAN", "program": "dft", "energy_above_hull_meV_per_atom": 34, "magnetic_order": "none"}, "notes_on_the_results": {"notes": ["By Löwdin's projections in the DFT code, Pt1's d orbitals hold 9.33 electrons, and dxy + dx²−y² − (dxz + dyz)/2 − dz² is −0.02, with z along the axis of Vzz; Pt2's d orbitals hold 9.20 electrons, and dxy + dx²−y² − (dxz + dyz)/2 − dz² is +0.08, with z along the axis of Vzz. These counts move charge from anions to cations, so they compare only between sites with like neighbours, and to about 0.03 electron. A positive imbalance makes Vzz more positive, but uneven p orbitals, which aren't counted, often outweigh it.", "The gradient at Pt1 and Pt2 is what is left of large parts that cancel.", "At Ca, La, Zn1 and Zn2, a coarser mesh of k-points may change the gradient by up to a quarter, or by 0.04 × 10²¹ V/m² where it is small.", "We haven't compared a gradient at Pt1 and Pt2 with measurement, so the known error doesn't cover it.", "Where the asymmetry is near 1, Vzz's sign and axis say little."]}, "run_times": {"this_property": ["r²SCAN single point with electric field gradients (8 atoms, 2,700 k-points): 2.4 min on 4 vCPUs (Intel Xeon).", "r²SCAN single point with electric field gradients on a coarser k-mesh as a check (8 atoms, 1,344 k-points): 2.3 min on 4 vCPUs (Intel Xeon).", "r²SCAN single point (8 atoms, 600 k-points): 61 s on 4 vCPUs (AMD EPYC).", "Together these used 23 vCPU-minutes."]}}